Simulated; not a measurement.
{"formula": "Mg2VO2(BO3)", "space_group": "Pbam", "property": "band gap", "method": {"name": "HSE06, without phonons or spin–orbit coupling", "program": "dft", "known_error": "In our tests on seven magnetic oxides of Ti or V, HSE06's gap was 0.9 to 2.2 eV wider than the measured one."}, "notes": ["Excitations within a partly filled d shell can absorb light far below this gap.", "Coordinates of k are in the reciprocal axes of the conventional cell.", "The remaining notes are on the crystal's structure and ground state.", "r²SCAN+U can choose the wrong magnetic order, or give one to a crystal that really has none."], "caution": "The crystal's structure or ground state is in some doubt; see the notes after the results.", "values": {"band_gap_eV": 2.76, "gap_type": "indirect", "valence_top_at": "zone-boundary point k = (0, 0, 0.5)", "conduction_bottom_at": "zone-boundary point k = (0, 0.5, 0)", "least_direct_gap_eV": 2.96, "least_direct_gap_at": "zone-boundary point k = (0.5, 0.5, 0)", "sizes_of_the_largest_moments_within_atomic_spheres_μB": {"V": 1.53}}, "structure": {"cell": {"a": 9.271, "b": 12.313, "c": 2.992}, "sites": [["Mg", "2a", 0, 0, 0], ["Mg", "2d", 0, 0.5, 0.5], ["Mg", "4g", 0.0022, 0.2814, 0], ["V", "4h", 0.2397, 0.1154, 0.5], ["B", "4h", 0.2253, 0.8606, 0.5], ["O", "4g", 0.1081, 0.1424, 0], ["O", "4g", 0.117, 0.5772, 0], ["O", "4h", 0.1263, 0.3581, 0.5], ["O", "4h", 0.1487, 0.9573, 0.5], ["O", "4h", 0.1486, 0.7638, 0.5]], "relaxed_in": "r²SCAN+U (U = 1 eV on V)", "starting_structure": "a guess, made by putting other elements into another crystal's structure, and relaxing or resizing it with learned potentials"}, "ground_state": {"method": "r²SCAN+U", "program": "dft", "energy_above_hull_meV_per_atom": 0, "band_gap_eV": 1.24, "magnetic_order": "antiferromagnetic", "kind_of_order_is_decided_in_this_method": false}, "notes_on_the_results": {"notes": ["The remaining notes are on the crystal's structure and ground state.", "The magnetic order is undecided, since the lowest states are too close to rank with confidence.", "The gap depends on the order: in r²SCAN+U and on the same k-points, another state, with a net moment of 1.0 μB per formula unit, has a gap that is 0.10 eV narrower."]}, "run_times": {"this_property": ["HSE06 single point with band energies (36 atoms, 24 k-points, bands at 5 k-points, spin-polarised): 2.5 min on 16 vCPUs (AMD EPYC)."]}}